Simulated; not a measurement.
{"formula": "Ca2Pd2Cu4P5", "space_group": "I4/mmm", "property": "Bader charges", "method": {"name": "r²SCAN, with Bader's analysis of the density", "program": "our DFT code", "known_error": "In our tests on over 100 crystals, our DFT code's and VASP's mean charges of an element differed by 0.01 e in the median, and by about 0.3 e at most, in perchlorates, where our DFT code's match a calculation with all the electrons."}, "notes": ["Sites are numbered by element in the order of the structure's list, and are given only where an element's atoms differ by 0.05 e or more.", "A Bader charge is not an oxidation state: in a salt it's usually smaller, and in an alloy it also counts how the atoms share the space.", "Our own script averages the atoms' charges, and gives any maximum of the density on a bond between two like atoms of a non-metal or metalloid to those atoms.", "Electrons between the atoms, as in an electride, count as an atom's unless the density has a maximum there."], "structure": {"cell": {"a": 4.044, "c": 24.6}, "sites": [["Ca", "4e", 0, 0, 0.148], ["Pd", "4d", 0, 0.5, 0.25], ["Cu", "8g", 0, 0.5, 0.0526], ["P", "2a", 0, 0, 0], ["P", "4e", 0, 0, 0.3058], ["P", "4e", 0, 0, 0.3955]], "relaxed_in": "r²SCAN", "starting_structure": "a calculated one, made by putting other elements into a structure from the Materials Project or the Crystallography Open Database and relaxing it with the learned potential PET-OMat"}, "values": {"mean_charges_e": {"Ca": 1.41, "Pd": -0.23, "Cu": 0.25, "P": -0.67}, "charges_of_unlike_sites_e": {"P1": -0.81, "P2": -0.45, "P3": -0.82}, "mean_basin_volumes_Å3": {"Ca": 12.6, "Pd": 17.0, "Cu": 12.7, "P": 18.2}}, "ground_state": {"method": "r²SCAN", "program": "our DFT code", "energy_above_hull_meV_per_atom": 23, "magnetic_order": "none"}, "run_times": {"this_property": ["Our DFT code, r²SCAN single point with Bader charges (13 atoms, 576 k-points): 37 s on 4 vCPUs (AMD EPYC)."]}}